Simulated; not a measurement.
{"formula": "Eu2TiSbO7", "space_group": "Ima2", "property": "relaxed structure and formation energy", "method": {"name": "r²SCAN", "program": "dft", "known_error": "On oxides and halides in our tests, it missed measured formation enthalpies by 0.07 eV per atom and volumes by 1% on average. Its competing phases and elements may have used any of our builds. Put on one zero, their energies agreed within 0.13 meV per atom in nine of ten, but about one magnetic run in fifty ended in another state."}, "notes": ["A learned potential took the relaxation's first steps, and DFT finished it. No distortion of lower symmetry was looked for, except any that an order of spins or orbitals brings, so the crystal may be unstable against one.", "The values with spin–orbit coupling rest on a further run, with no atom moved and the spins started along c. All the others leave it out.", "The hull is built from a list of measured and predicted phases of these elements, in the same method. Most of those were relaxed by a learned potential and then loosely by DFT, which in a few left the potential's cell as it was.", "In our tests the cohesive energies of 22 transition metals missed by 0.4 eV per atom on average, and a compound carries its elements' errors in proportion.", "The states at the Fermi level are averaged over about 0.1 eV.", "A label such as Eu1 counts that element's sites, in the structure's order.", "Our list of phases has no other structure of this formula, so none was compared.", "r²SCAN can make the volume of a compound of divalent Eu 5% too small. It also binds trivalent Eu too weakly, by about 0.6 eV for each Eu atom beyond its usual error, in our test against measurement.", "r²SCAN can choose the wrong magnetic order in a metal."], "caution": "Some of these results are doubtful; see the notes after them.", "structure": {"cell": {"a": 7.37, "b": 10.399, "c": 7.38}, "sites": [["Eu", "4a", 0, 0, 0], ["Eu", "4b", 0.25, 0.2496, 0.2515], ["Ti", "4b", 0.25, 0.7448, 0.7341], ["Sb", "4a", 0, 0, 0.5016], ["O", "4b", 0.25, 0.0758, 0.5014], ["O", "4b", 0.25, 0.1252, 0.001], ["O", "4b", 0.25, 0.6816, 0.5045], ["O", "8c", 0.0526, 0.6244, 0.805], ["O", "8c", 0.0534, 0.625, 0.1973]], "relaxed_in": "r²SCAN", "before_relaxation": {"source": "a guess, made by putting other elements into another crystal's structure, and relaxing or resizing it with learned potentials", "space_group": "Ima2", "cell": {"a": 7.363, "b": 10.425, "c": 7.35}, "sites": [["Eu", "4a", 0, 0, 0], ["Eu", "4b", 0.25, 0.2497, 0.2521], ["Ti", "4b", 0.25, 0.7462, 0.7394], ["Sb", "4a", 0, 0, 0.5017], ["O", "4b", 0.25, 0.0754, 0.5016], ["O", "4b", 0.25, 0.1249, 0.0019], ["O", "4b", 0.25, 0.6821, 0.5024], ["O", "8c", 0.0521, 0.6243, 0.8044], ["O", "8c", 0.0526, 0.6249, 0.198]]}}, "values": {"formation_energy_eV_per_atom": -2.916, "energy_above_hull_meV_per_atom": 0, "cohesive_energy_eV_per_atom": 5.78, "band_gap_eV": 0.0, "states_at_fermi_level_per_eV_per_atom": 0.7, "unenhanced_sommerfeld_coefficient_mJ_per_K2_per_mol_of_atoms": 1.66, "density_g_per_cm3": 6.88, "volume_Å3_per_atom": 12.85, "magnetic_order": "ferromagnetic", "kind_of_order_is_decided_in_this_method": true, "net_moment_μB_per_formula_unit": 13.0, "formation_energy_with_spin_orbit_eV_per_atom": -2.919, "band_gap_with_spin_orbit_eV": 0.0, "states_at_fermi_level_with_spin_orbit_per_eV_per_atom": 0.7, "dimensions_of_bonding": 3, "is_polar": true, "nearest_neighbours_Å": {"Ti–O": 1.82, "Sb–O": 1.98, "Eu–O": 2.26}, "neighbours": {"Eu1 and Eu2": "8 O (2 at 2.26 and 6 at 2.58 to 2.64 Å, the nearest two 180° apart)", "Ti": "6 O at 1.82 to 2.14 Å [TiO₆ octahedron, uneven bonds, angles 83 to 97°]", "Sb": "6 O (4 at 1.98 and 2 at 2.00 Å) [SbO₆ octahedron, angles 86 to 94°]", "O1": "2 Sb at 2.00 Å (134° apart) and 2 Eu at 2.58 and 2.59 Å", "O2": "4 Eu at 2.26 Å", "O3": "2 Ti at 1.82 and 2.14 Å (138° apart) and 2 Eu at 2.64 Å", "O4 and O5": "1 Sb at 1.98 Å, 1 Ti at 1.99 to 2.00 Å (Sb–O–Ti 133 to 138°) and 2 Eu at 2.61 to 2.62 Å"}, "shortest_distances_of_other_pairs_Å": {"Eu–Ti": 3.59, "Ti–Sb": 3.66, "Eu–Sb": 3.68, "Eu–Eu": 3.68, "Sb–Sb": 3.68, "Ti–Ti": 3.69}, "lowest_mixture_of_other_formulas": [{"formula": "Eu5Sb3O14", "space_group": "R-3m", "share_of_atoms": 0.667, "formation_energy_eV_per_atom": -2.626, "structure_is_by_analogy": true}, {"formula": "TiO2", "space_group": "I4_1/amd", "share_of_atoms": 0.182, "formation_energy_eV_per_atom": -3.326, "structure_is_from": "the Materials Project"}, {"formula": "EuTiO3", "space_group": "I4/mcm", "share_of_atoms": 0.151, "formation_energy_eV_per_atom": -3.466, "structure_is_from": "the Materials Project"}], "energy_above_that_mixture_meV_per_atom": -35}, "notes_on_the_results": {"notes": ["Through its 8 O, Eu1 shares edges with 6 Eu, 4 Ti and 2 Sb. Through its 8 O, Eu2 shares edges with 6 Eu, 2 Ti and 4 Sb. Through its 6 O, Ti shares edges with 6 Eu, and corners with 2 Ti (Ti–O–Ti 138°) and 4 Sb. Through its 6 O, Sb shares edges with 6 Eu, and corners with 4 Ti and 2 Sb (Sb–O–Sb 134°).", "The formation energy is relative to distorted bcc Eu (antiferromagnetic in r²SCAN), ω-Ti (lower in r²SCAN than its usual form), rhombohedral Sb and O₂ molecules.", "The TiO₂ in the mixture lies 14 meV per atom below its usual form, which is in space group P4_2/mnm (COD 9001681).", "The relaxed crystal is itself among the listed phases, one built by analogy with a form of Gd₂CrSbO₇.", "Its Eu has a moment of about 6 μB, which marks it as trivalent, or nearly so. The real trivalent ion has no moment in its ground state, since its orbital moment, which is left out here, cancels its spin. r²SCAN also puts its one empty majority-spin 4f level at or just above the Fermi level, which closes any real gap or makes it far too narrow.", "Any gap is under 0.05 eV. Its Fermi level lies about 0.1 eV above a gap of about 0.3 eV, with 2 electrons between them for every 22 atoms. r²SCAN puts europium's filled 4f states too high, which often closes a gap, and then makes its magnetic order unreliable. In that functional the crystal's electrons nearly fill whole bands, so the real one may well be a semiconductor."]}, "run_times": {"relaxation_and_ground_state": ["The learned potential PET-OMat, first guess at the structure, which DFT may not use (22 atoms): 8 s on 4 vCPUs (AMD EPYC).", "r²SCAN single point (22 atoms, 3×3×3 k-mesh, spin-polarised): 74 s on 4 vCPUs (Intel Xeon).", "r²SCAN single point, 18 runs (spin-polarised): from 9 s (22 atoms, 5×5×5 k-mesh, light settings) to 4.9 min (44 atoms, 192 k-points) on 16 vCPUs, summing to 17 min.", "r²SCAN relaxation, 2 runs (22 atoms, spin-polarised, 6 steps): 38 s (5×5×5 k-mesh) and 3.3 min (384 k-points) on 16 vCPUs.", "r²SCAN single point with band energies, 2 runs (22 atoms, 384 k-points, spin-polarised): 43 s (bands at 4 k-points) and 81 s (bands at 153 k-points) on 16 vCPUs (AMD EPYC).", "r²SCAN single point with density of states (22 atoms, 4×4×4 k-mesh, 8×8×8 k-mesh for the density of states, spin-polarised): 5.0 min on 16 vCPUs (Intel Xeon).", "r²SCAN+SOC single point with density of states (22 atoms, 4×4×4 k-mesh, 8×8×8 k-mesh for the density of states): 8.7 min on 16 vCPUs (AMD EPYC).", "Together these used 9.7 vCPU-hours."]}}